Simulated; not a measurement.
{"formula": "CsRu2As2", "space_group": "I4/mmm", "property": "phonon-limited electrical resistivity", "method": {"name": "Harmonic phonons and their coupling to the electrons by linear response in r²SCAN, without spin–orbit coupling, and then the Boltzmann equation, whose result our own script scales to the converged plasma energy", "program": "dft", "known_error": "In our tests it gave 0.35 to 1.6 times the measured resistivities of 37 compounds, and typically 0.85 times."}, "notes": ["The mesh of phonons stands for a supercell 11 Å wide. The electrons' smearing of 0.4 eV, with which the phonons were calculated, can hide a weak charge-density wave. For the sums over the Fermi surface, the phonons and their coupling were interpolated onto a much denser mesh.", "The resistivity that is given without an axis is the inverse of the conductivity's mean over directions, the mean free path is a mean too, and the plasma energy a root mean square.", "In our tests on 20 superconductors, λ in r²SCAN was typically 1.5 times the value inferred from experiment."], "caution": "Some of these results are doubtful; see the notes after them.", "structure": {"cell": {"a": 4.062, "c": 14.751}, "sites": [["Cs", "2a", 0, 0, 0], ["Ru", "4d", 0, 0.5, 0.25], ["As", "4e", 0, 0, 0.339]], "relaxed_in": "r²SCAN", "starting_structure": "a calculated one from the Materials Project"}, "values": {"resistivity_300K_microohm_cm": 32, "resistivity_by_axis_300K_microohm_cm": {"a": 23, "c": 210}, "resistivity_rise_300K_percent_per_K": 0.36, "resistivity_77K_microohm_cm": 5.4, "resistivity_of_8nm_wire_along_best_of_three_axes_300K_microohm_cm": 35, "current_weighted_mean_free_path_300K_nm": 6.7, "drude_lifetime_300K_fs": 16, "electronic_thermal_conductivity_by_wiedemann_franz_300K_W_per_m_K": 23, "plasma_energy_eV": 3.0, "plasma_energy_by_axis_eV": {"a": 3.6, "c": 1.4}, "root_mean_square_fermi_speed_1e6_m_per_s": 0.4, "states_of_both_spins_at_fermi_level_per_eV_per_atom": 0.54, "electron_phonon_coupling_lambda": 0.32, "transport_electron_phonon_coupling": 0.27, "phonon_energy_below_which_half_of_the_transport_coupling_lies_meV": 15, "phonon_energy_below_which_half_of_the_resistivity_at_77K_lies_meV": 9.5}, "ground_state": {"method": "r²SCAN", "program": "dft", "energy_above_hull_meV_per_atom": 0, "magnetic_order": "none"}, "notes_on_the_results": {"notes": ["In μΩ cm, the resistivity is 1207 times the transport coupling, λ_tr, over the square of the plasma energy in eV, times 0.96 for how fully 300 K excites the phonons, and times 0.96 for the rest: the current favours the states that scatter least, and the bands change within kT of the Fermi level. The rise with temperature and the value at 77 K are by Ziman's formula, which at 77 K lay 10 to 80% above the full Boltzmann equation in our tests.", "The wire is a square one along a, the best of three directions at right angles, whose walls scatter every electron diffusely. Wires in other directions may differ: in our two tests on cubic metals, they gave up to 7% more in NiAl, and about twice as much in ReO₃.", "The mean free path isn't scaled to the converged plasma energy, and its convergence with the mesh for the Fermi surface wasn't checked. With an eighth of the points on the mesh for the Fermi surface, the resistivity comes out 1% higher, and the wire's differs by under 1%. The full mesh's density of states is within 3% of the converged one. The phonons' own mesh wasn't refined. The phonons were calculated directly at none of the wavevectors that would double the primitive cell, so an instability there could be missed."]}, "run_times": {"this_property": ["r²SCAN single point, 2 runs (5 atoms): 5 s (72 k-points) and 14 s (800 k-points) on 4 vCPUs (AMD EPYC).", "r²SCAN relaxation (5 atoms, 400 k-points, 3 steps): 12 s on 4 vCPUs (AMD EPYC).", "r²SCAN DFPT electron–phonon coupling with its ground state, Boltzmann resistivity and Eliashberg equations (5 atoms, 243 k-points, 9-point q-mesh, 4,608-point fine k- and q-mesh): 14 min on 16 vCPUs (AMD EPYC).", "Together these used 3.8 vCPU-hours."]}}